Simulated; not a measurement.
{"formula": "Ca3LaP2N", "space_group": "Immm", "property": "elastic stiffness", "method": {"name": "r²SCAN, from the stresses under strains of about 1% with the atoms relaxed, at 0 K", "program": "dft", "known_error": "In our tests of r²SCAN on semiconductors and insulators without moments, the bulk modulus was typically 6% from the measured one (167 crystals), and the shear modulus 4%, mostly too high (57)."}, "notes": ["The constants are the independent ones, in Voigt's notation, with x along a and y in the plane of a and b.", "The first three moduli are a polycrystal's, as Hill's means of Reuss's and Voigt's bounds, and they give the sound speeds and the Debye temperature. The hydrostatic bulk modulus is a single crystal's, in the limit of zero pressure. The minimum conductivity is Cahill's estimate of what vibrations alone would carry in the same solid fully disordered, at high temperature, and isn't the crystal's.", "An elastically stable crystal can still have unstable vibrations."], "structure": {"cell": {"a": 4.659, "b": 4.799, "c": 14.994}, "sites": [["Ca", "2a", 0, 0, 0], ["Ca", "4j", 0.5, 0, 0.1734], ["La", "2c", 0.5, 0.5, 0], ["P", "4j", 0.5, 0, 0.3631], ["N", "2b", 0, 0.5, 0.5]], "relaxed_in": "r²SCAN", "starting_structure": "a calculated one from the Alexandria database"}, "values": {"bulk_modulus_GPa": 66.4, "shear_modulus_GPa": 41.7, "young_modulus_GPa": 103, "poisson_ratio": 0.24, "elastically_stable": true, "elastic_constants_GPa": {"C11": 140, "C12": 20.2, "C13": 34.8, "C22": 145, "C23": 36.1, "C33": 130, "C44": 39.2, "C55": 31.8, "C66": 35.2}, "density_g_per_cm3": 3.32, "hydrostatic_bulk_modulus_GPa": 66.4, "bulk_modulus_bounds_GPa": [66.4, 66.4], "shear_modulus_bounds_GPa": [40.6, 42.8], "universal_anisotropy_index": 0.27, "bulk_over_shear_modulus": 1.59, "young_moduli_along_x_y_z_GPa": [130, 134, 115], "linear_compressibilities_along_x_y_z_per_TPa": [5.2, 4.96, 4.92], "longitudinal_sound_speed_km_per_s": 6.06, "transverse_sound_speed_km_per_s": 3.55, "mean_sound_speed_km_per_s": 3.93, "debye_temperature_K": 406, "minimum_lattice_thermal_conductivity_W_per_m_K": 0.88}, "ground_state": {"method": "r²SCAN", "program": "dft", "energy_above_hull_meV_per_atom": 60, "magnetic_order": "none"}, "notes_on_the_results": {"notes": ["The remaining notes are on the crystal's structure and ground state.", "At its size, the gap in r²SCAN is typically 20 to 40% too narrow, by our tests, and can be under half the real one."]}, "run_times": {"this_property": ["r²SCAN relaxation in a fixed cell for the elastic constants, 7 runs (7 atoms, 288 k-points): from 7 s (1 step) to 15 s (4 steps) on 16 vCPUs (AMD EPYC), summing to 87 s.", "r²SCAN single point for the elastic constants (7 atoms, 288 k-points): 15 s on 4 vCPUs (AMD EPYC).", "Together these used 24 vCPU-minutes."]}}